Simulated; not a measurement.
{"property": "capture of carriers at a defect's level", "host": "Hf₀.₅Zr₀.₅O₂ in hafnia's polar orthorhombic form, with Hf and Zr in alternate (001) planes", "formula": "HfZrO4", "space_group": "Pc", "defect": "La on a site of Hf next to Ta on a site of Hf", "symbol": "La_Hf–Ta_Hf", "level": "(-2/-3)", "series": ["Capture at the levels of La_Hf–Ta_Hf in Hf₀.₅Zr₀.₅O₂ in hafnia's polar orthorhombic form, with Hf and Zr in alternate (001) planes", "Capture at the (-2/-3) level of La_Hf in Hf₀.₅Zr₀.₅O₂ in hafnia's polar orthorhombic form, with Hf and Zr in alternate (001) planes, alone and with a neighbouring defect", "Capture at the (-2/-3) level of Ta_Hf in Hf₀.₅Zr₀.₅O₂ in hafnia's polar orthorhombic form, with Hf and Zr in alternate (001) planes, alone and with a neighbouring defect"], "method": "Every value is calculated by DFT, and not measured, in our plane-wave PAW DFT code. Each is under its method's name: the screened hybrid HSE06; DD-r²SCAN, which is r²SCAN with a share of 1/ε∞ = 0.205 of unscreened exact exchange; the middle-range hybrid HISS; or plain r²SCAN, whose gap is too narrow. The cell has 144 sites, on r²SCAN's lattice, with one mean-value k-point and smooth cutoffs centred on 510 eV (HSE06 and HISS) and 540 eV (DD-r²SCAN and r²SCAN). Each charge's start came from a search of many sites, shapes and spins in r²SCAN and HSE06, on an earlier build. HSE06 relaxed those starts. To find two states that a downhill path joins, one charge's structure is then given the other charge and relaxed. Each method relaxed both states at those spins, and followed each along the line through the minima, with closed shells kept unpolarised. Lower electronic states were searched for at both minima's structures, and not at the other points. The points take a looser SCF tolerance than the default, which moved a test's energy by under 0.2 meV. Where the carrier leaves its orbital on the defect, the difference of the two curves is extended as a straight line. Levels have Kumagai and Oba's correction (Phys. Rev. B 89, 195205), and count from that method's own band edges. The ions beyond the cell are added, as a second vibration that a point charge displaces, to the relaxation energies, Huang–Rhys factors, light, barriers and cross-sections. Cross-sections follow Alkauskas, Yan and Van de Walle (Phys. Rev. B 90, 075202), on each method's anharmonic curves. All take HSE06's electron–phonon coupling with the bands within 26 meV of the edge, uncorrected for the cell's charge, and a point charge's Sommerfeld factor at HSE06's harmonic mean mass. That analysis is by our own code. There is no spin–orbit coupling, dispersion term, vibrational entropy or narrowing of the gap by vibrations.", "lab_check": {"result": "This kind missed most of the marks that were set before it was compared with measurements. Only its levels passed. The figures are HSE06's, mostly for Si, Ge and GaN, and no gate oxide or silicon nitride was checked.", "levels": "Passed in HSE06 and DD-r²SCAN, and missed in the other two. 55 of 57 were found, and missed by 0.13 eV on average (10% of the gap), and by up to 0.67. DD-r²SCAN's missed by 0.13, HISS's by 0.18 and r²SCAN's by 0.28. Differences within a host missed by 0.14 eV, which is 90% of their mean size, though those over 0.2 eV had the right sign in 93% of pairs. The only three in oxides (Ga₂O₃ and ZnO) were all about 0.4 eV too shallow (34 to 71% of their depth). HSE06's gaps of GaN and AlN are 8% too narrow, and the other hybrids' 5 to 16% too wide. Oxides' gaps may be further off.", "relaxation_energies": "Missed. 20 were too large by 0.17 eV on average (53% of the measured mean), as an offset and not a factor, and the other hybrids' were larger still. In GaN about 0.07 eV of that comes from how the measured ones are defined. Changes within a host were good to 28%, and those over 0.1 eV had the right sign in 96% of pairs. Ten phonon energies were 37% too low, largely as they leave out the ions beyond the cell.", "light": "Missed. All 16 energies were too low, by 0.45 eV on average (17%; DD-r²SCAN's missed by 12% and HISS's by 11%) and by up to 1.3 in ZnO, though changes over 0.2 eV within a host all had the right sign. Ten widths in GaN were within 11% on average, but their order was unreliable.", "cross_sections": "Missed badly. 30 of 44 got a value. The 16 that release under three times their relaxation energy were off by a median factor of 10, and by up to 10⁵. The other 14 were off by a median factor of about 6,000, and by up to 10¹⁰ or more, nearly all too low, as were all 7 at attractive centres.", "barriers": "Missed. The cross-sections' own had a value for only 11, which missed by 0.02 eV on average, or as much as their size. Of the 16 classical barriers on the curves, 8 were under 0.1 eV, and the rest were 0.12 to 2.3 eV. So a high barrier or a small cross-section here doesn't show that the real capture is slow."}, "known_error": "A random sample, of 69 levels of 25 defects, was repeated in HSE06 in a cell about twice as large, at one k-point. In gaps over 2 eV the levels moved by 0.3% of the gap on average, the relaxation energies by 1.5% of their mean and the barriers by 5% of theirs. In narrower gaps those were 1.3%, 7% and 27%, the last mostly in a few cases. Cross-sections typically moved under twofold, but at worst by over 10⁵ (in Ge). By the later, fuller set of those repeats, about one in nine distances between the minima, and one in seven Huang–Rhys factors, moved by 10% or more. Searching 26 crossings in all coordinates changed their barriers by about 20% of their mean, and lowered 5 by over 0.1 eV. In a small cell, VASP's HSE06 repeated 172 sums of the two relaxation energies to 0.3% of their mean in the wider gaps, and to 0.5% in the narrower. In one more it ended in another electronic state, and was 55% higher. A barrier that rests on an extended curve is rough. Searching 61 defects again, with three times the random moves, found a lower state at 7 of their 183 stable charges (4%).", "definitions": "Q is the mass-weighted distance along the straight line from the higher charge's minimum (x = 0) to the lower's (x = 1). A charge's relaxation energy is its energy at the other's structure above its own minimum. Its phonon energy is from the cell's curvature along Q about that minimum, and its Huang–Rhys factor counts the phonons in its relaxation. A barrier on the curves is the least classical energy at which the two states meet, with the carrier at its band's edge. Tunnelling or a crossing off the line can make a real activation energy far lower, and a repulsive centre's field adds to it. Marcus's is (released − λ)²/4λ, for the mean relaxation energy λ, where the two are within twofold. A capture is inverted if it releases more than the final charge's relaxation energy. Light's energies are vertical ones, between the level and that band's edge. They're given where they lie in the gap and both charges keep the carrier on the defect, and don't show that it glows. A width is at half height, for a Gaussian. It takes one vibration along the line for all those in the cell, and so is narrower than they would give wherever soft and stiff ones both take part. A cross-section is for direct capture by many phonons alone, into one final structure, and is the coefficient over √(3kT/m), with the density-of-states mass. It leaves out capture through excited or hydrogen-like states, other vibrations, Auger capture and light, so a real one can be far larger. The carrier is taken to be in its band, though many oxides trap holes by themselves. A host's atom between the sites, with an empty site beside it, has sometimes just swung aside by about 1 Å, with its bonds whole. A small v is a vacancy.", "notes_with_values_in_HSE06_unless_they_name_another_method": ["In this host HSE06 traps a hole with no defect, about 0.35 eV from its band's edge. So a defect binds one only by as much as its level is deeper than that.", "Some of these results are doubtful; see the notes after them."], "band_gap_eV": {"HSE06": 5.62, "DD-r²SCAN": 6.33, "HISS": 6.49, "r²SCAN": 4.47}, "level_above_valence_band_eV": {"HSE06": 5.2, "DD-r²SCAN": 5.53, "HISS": 5.81, "r²SCAN": 4.43}, "distance_between_the_minima_u½Å": {"HSE06": 1.97, "DD-r²SCAN": 2.09, "HISS": 1.88, "r²SCAN": 2.03}, "longest_move_of_an_atom_Å": {"HSE06": 0.23, "DD-r²SCAN": 0.26, "HISS": 0.22, "r²SCAN": 0.24}, "part_of_each_relaxation_energy_from_ions_beyond_the_cell_eV": 0.29, "states": [{"charge": -2, "net_spin_μB": 0, "structure_in_HSE06": "One Ta lies on a 7-fold site of Hf, with 7 O at 1.98 to 2.54 Å. One La lies on a 7-fold site of Hf, with 8 O at 2.30 to 3.03 Å. Those two atoms are 3.42 Å apart. Of the host's other atoms, these have drawn together: Zr–O from 3.23 to 2.32 Å.", "relaxation_energy_eV": {"HSE06": 0.81, "DD-r²SCAN": 0.85, "HISS": 0.85, "r²SCAN": 0.75}, "phonon_energy_meV": {"HSE06": 34, "DD-r²SCAN": 33, "HISS": 37, "r²SCAN": 31}, "Huang_Rhys_factor": {"HSE06": 19.0, "DD-r²SCAN": 20.0, "HISS": 19.0, "r²SCAN": 18.0}}, {"charge": -3, "net_spin_μB": 1, "structure_in_HSE06": "One Ta lies on a 7-fold site of Hf, with 7 O at 2.09 to 2.64 Å. One La lies on a 7-fold site of Hf, with 8 O at 2.28 to 3.17 Å. Those two atoms are 3.30 Å apart. Of the host's other atoms, these have drawn together: Zr–O from 3.23 to 2.26 Å.", "relaxation_is_a_rough_one_from_an_extended_curve_in": "r²SCAN", "relaxation_energy_eV": {"HSE06": 0.72, "DD-r²SCAN": 0.77, "HISS": 0.8, "r²SCAN": 0.6}, "phonon_energy_meV": {"HSE06": 32, "DD-r²SCAN": 32, "HISS": 36, "r²SCAN": 28}, "Huang_Rhys_factor": {"HSE06": 17.0, "DD-r²SCAN": 19.0, "HISS": 18.0, "r²SCAN": 15.0}}], "electron_capture": {"reaction": "La_Hf–Ta_Hf(-2) + e⁻ → La_Hf–Ta_Hf(-3)", "centre": "repulsive", "energy_released_eV": {"HSE06": 0.42, "DD-r²SCAN": 0.8, "HISS": 0.68, "r²SCAN": 0.04}, "barrier_on_the_curves_eV": {"HSE06": 0.04, "DD-r²SCAN": 0.0, "HISS": 0.0}, "Marcus's_barrier_eV": {"HSE06": 0.04, "DD-r²SCAN": 0.0, "HISS": 0.01, "r²SCAN": 0.15}, "absorbed_light_that_frees_the_carrier_eV": {"HSE06": 1.22, "DD-r²SCAN": 1.65, "HISS": 1.53, "r²SCAN": 0.78}, "direct_multiphonon_cross_section_at_300_K_cm²": {"HSE06": 3.3e-19, "DD-r²SCAN": 1.4e-18, "HISS": 9e-19, "r²SCAN": 3.6e-21}, "its_range_among_the_hybrids_in_decades": 0.6, "in_HSE06": {"coupling_eV_per_u½Å": 0.015, "coupling_taken_at": "La_Hf–Ta_Hf(-3)", "Sommerfeld_factor_at_300_K": 0.0004, "coefficient_at_300_K_cm³_per_s": 2.8e-12, "cross_section_cm²": {"150 K": 2.8e-20, "450 K": 1e-18}, "its_activation_energy_near_300_K_eV": 0.08}}, "hole_capture": {"reaction": "La_Hf–Ta_Hf(-3) + h⁺ → La_Hf–Ta_Hf(-2)", "centre": "attractive", "energy_released_eV": {"HSE06": 5.2, "DD-r²SCAN": 5.53, "HISS": 5.81, "r²SCAN": 4.43}, "barrier_on_the_curves_eV": {"HSE06": "over 2.5", "DD-r²SCAN": "over 2.5", "HISS": "over 2.5", "r²SCAN": "over 2.5"}, "Marcus's_barrier_eV": {"HSE06": "over 2.5", "DD-r²SCAN": "over 2.5", "HISS": "over 2.5", "r²SCAN": "over 2.5"}, "emitted_light_eV": {"HSE06": 4.4, "DD-r²SCAN": 4.68, "HISS": 4.97, "r²SCAN": 3.68}, "its_width_at_0_K_eV": {"HSE06": 0.48, "DD-r²SCAN": 0.48, "HISS": 0.49, "r²SCAN": 0.46}, "absorbed_light_that_frees_the_carrier_eV": {"DD-r²SCAN": 6.3}, "doubts_on_the_cross_section": "In HSE06 the capture releases over three times its relaxation energy, where one vibration gives far too little, and other routes usually take over. An attractive centre often captures much faster through its hydrogen-like states.", "direct_multiphonon_cross_section_at_300_K_cm²": {"HSE06": "under 1e-24", "DD-r²SCAN": "under 1e-24", "HISS": "under 1e-24", "r²SCAN": "under 1e-24"}, "in_HSE06": {"coupling_eV_per_u½Å": 0.022, "coupling_taken_at": "La_Hf–Ta_Hf(-2)", "Sommerfeld_factor_at_300_K": 27.0}}, "agreement_between_methods": {"the_level_lies": {"in the gap's upper half": "HSE06, DD-r²SCAN, HISS and r²SCAN"}, "the_lower_barrier_on_the_curves_is": {"the electron's": "HSE06, DD-r²SCAN, HISS and r²SCAN"}, "the_electron's_capture_is": {"not inverted": "HSE06, HISS and r²SCAN", "inverted": "DD-r²SCAN"}, "the_hole's_capture_is": {"inverted": "HSE06, DD-r²SCAN, HISS and r²SCAN"}, "range_of_λ_among_the_hybrids_as_percent_of_its_mean": 7}, "atoms_in_HSE06": {"orbital_that_takes_the_carrier": "By Löwdin's projections at x = 0.5 and one k-point, which can make like atoms differ, it has 72% on Ta1 (mostly d), and 2% on the half of the atoms that is furthest from the defect.", "bonds_and_near_distances_that_change_most_Å_from_-2_to_-3": ["O1–La1 3.034 → 3.170", "O1–Ta1 1.985 → 2.087", "O13–Ta1 2.544 → 2.640", "O5–Ta1 2.163 → 2.236", "Zr1–O2 2.323 → 2.258", "Zr3–O5 2.287 → 2.224"], "columns": "atom | place at x = 0, in Å from the defect's middle | move to x = 1, in Å | moments at x = 0 and 1, in μB | Bader charges likewise", "nearest_atoms": ["Ta1 | -1.16 1.25 0.02 | 0.04 -0.03 0.02 | 0.00 0.77 | 2.41 1.99", "La1 | 1.16 -1.25 -0.02 | -0.04 0.05 0.01 | 0.00 0.04 | 2.13 2.07", "O1 | -0.87 0.21 1.69 | -0.06 0.07 0.21 | 0.00 0.04 | -1.36 -1.37", "O2 | -0.13 0.12 -1.34 | 0.01 -0.02 -0.09 | 0.00 0.03 | -1.36 -1.36", "O3 | -2.32 -0.36 -0.63 | 0.00 -0.04 0.00 | 0.00 0.02 | -1.35 -1.36", "O4 | -0.33 2.62 -1.32 | 0.04 0.00 -0.03 | 0.00 0.02 | -1.39 -1.40", "O5 | -2.74 2.21 1.15 | -0.05 -0.02 0.02 | 0.00 0.02 | -1.38 -1.38", "O6 | -0.26 2.81 1.24 | 0.01 0.01 0.00 | 0.00 0.01 | -1.40 -1.40", "O7 | -0.26 -2.55 1.30 | -0.02 0.01 0.00 | 0.00 0.00 | -1.38 -1.38", "O8 | 1.85 -0.40 2.04 | -0.02 -0.02 0.04 | 0.00 0.00 | -1.36 -1.36", "O9 | 3.12 -0.32 -0.92 | 0.00 -0.01 0.01 | 0.00 0.00 | -1.37 -1.37", "O10 | 2.41 -2.87 -1.41 | 0.00 0.01 0.00 | 0.00 0.00 | -1.39 -1.39", "O11 | 2.56 -2.84 1.26 | -0.01 0.01 -0.01 | 0.00 0.00 | -1.38 -1.38", "O12 | -0.45 -2.58 -1.39 | 0.00 0.00 0.00 | 0.00 0.00 | -1.37 -1.37", "O13 | -2.99 2.32 -1.39 | -0.03 0.01 -0.02 | 0.00 0.01 | -1.37 -1.36", "Zr1 | -1.64 -1.25 -2.47 | 0.01 0.02 0.01 | 0.00 0.01 | 2.73 2.72", "Zr2 | -1.76 -1.50 2.50 | -0.01 0.04 0.01 | 0.00 0.01 | 2.72 2.71", "Zr3 | -4.34 1.25 2.47 | 0.00 0.01 -0.01 | 0.00 0.01 | 2.73 2.72", "O14 | 0.34 0.26 4.29 | 0.03 0.02 0.08 | 0.00 0.00 | -1.38 -1.38"]}, "curves_in_HSE06": {"columns": "x | Q in u½Å | the cell's energy in eV above its own minimum, of La_Hf–Ta_Hf(-2) | of La_Hf–Ta_Hf(-3). Brackets mark a point that the curve leaves out, as one charge's electrons are changing their state there or before it, and a dash one that wasn't obtained.", "points": ["-2.21 | -4.34 | 2.593 | –", "-1.62 | -3.18 | 1.397 | –", "-1.06 | -2.08 | 0.601 | –", "-0.52 | -1.01 | 0.142 | (0.822)", "0.00 | 0.00 | 0.000 | 0.436", "0.25 | 0.49 | 0.033 | 0.253", "0.50 | 0.98 | 0.131 | 0.116", "0.75 | 1.48 | 0.294 | 0.030", "1.00 | 1.97 | 0.520 | 0.000", "1.55 | 3.04 | 1.230 | 0.148", "2.10 | 4.13 | 2.240 | 0.604", "2.66 | 5.24 | 3.582 | 1.399", "3.27 | 6.43 | 5.334 | 2.596"]}, "host_crystal": {"primitive_cell_Å": ["0.0000 5.0511 0.0000", "-0.0077 0.0000 5.0781", "5.2654 0.0000 -0.0080"], "supercell_matrix": [[-2, 1, -1], [1, -2, -1], [-1, -2, 1]], "nearest_image_Å": 12.5, "means_over_directions_in_r²SCAN": {"optical_permittivity": 4.88, "static_permittivity": 23.6, "mean_longitudinal_optical_phonon_meV": 83}, "masses_of_one_band_and_valley_in_HSE06": {"electron": {"density_of_states": 1.8, "harmonic_mean": 1.8}, "hole": {"density_of_states": 2.5, "harmonic_mean": 1.7}}}, "notes_on_the_results": {"notes_with_values_in_HSE06_unless_they_name_another_method": ["In the search for starts La_Hf–Ta_Hf(-2) had another spin within 0.1 eV, so its spin is undecided."]}, "run_times": ["HSE06 relaxation and search for lower electronic states in our DFT code, 3 runs (144 atoms): 44 to 53 s each on one H100.", "HSE06 in our DFT code: both charges' relaxations, the points of both curves, and the searches for lower electronic states (144 atoms): 272 s on one H100.", "HSE06 relaxation of the perfect supercell, and band edges in the primitive cell, in our DFT code (144 atoms): 24 s on one H200.", "HSE06 electron–phonon couplings with the band edges in our DFT code (144 atoms): 165 s on one H100.", "DD-r²SCAN in our DFT code: both charges' relaxations, the points of both curves, and the searches for lower electronic states (144 atoms): 419 s on one H100.", "DD-r²SCAN relaxation of the perfect supercell, and band edges in the primitive cell, in our DFT code (144 atoms): 24 s on one H200.", "HISS in our DFT code: both charges' relaxations, the points of both curves, and the searches for lower electronic states (144 atoms): 385 s on one H100.", "HISS relaxation of the perfect supercell, and band edges in the primitive cell, in our DFT code (144 atoms): 34 s on one H200.", "r²SCAN in our DFT code: both charges' relaxations, the points of both curves, and the searches for lower electronic states (144 atoms): 1,154 s on 32 vCPUs (Intel Xeon 6975P-C).", "r²SCAN relaxation of the perfect supercell, and band edges in the primitive cell, in our DFT code (144 atoms): 17 s on 32 vCPUs (AMD EPYC)."]}